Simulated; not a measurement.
{"formula": "Tl2CdMnCl6", "space_group": "R-3", "property": "band gap", "method": {"name": "HSE06, without phonons or spin–orbit coupling, but for the values that name the coupling", "program": "dft", "known_error": "In our tests on 44 magnetic insulators of 3d metals, HSE06 missed the measured gap, mostly an edge of absorption, by 0.7 eV on average, and was usually too wide."}, "notes": ["Whether the gap is direct is judged in the zone of the magnetic cell, which is twice as large as the crystal's primitive cell and folds its bands.", "Excitations within a partly filled d shell can absorb light far below this gap.", "That is with the moments along c, and is only an estimate, since a magnet's band edges may be other states in the two methods.", "The remaining notes are on the crystal's structure and ground state.", "r²SCAN+U+rVV10 can choose the wrong magnetic order, or give one to a crystal that really has none."], "values": {"band_gap_eV": 3.77, "gap_type": "direct", "least_direct_gap_eV": 3.77, "band_gap_with_spin_orbit_eV": 3.77, "sizes_of_the_largest_moments_within_atomic_spheres_μB": {"Mn": 4.47}}, "structure": {"cell": {"a": 7.205, "c": 17.186}, "sites": [["Tl", "6c", 0, 0, 0.2513], ["Cd", "3a", 0, 0, 0], ["Mn", "3b", 0, 0, 0.5], ["Cl", "18f", 0.0072, 0.4468, 0.2491]], "relaxed_in": "r²SCAN+U+rVV10 (U = 1.7 eV on Mn)", "starting_structure": "a calculated one from the Alexandria database"}, "ground_state": {"method": "r²SCAN+U+rVV10", "program": "dft", "energy_above_hull_meV_per_atom": 25, "band_gap_eV": 3.06, "band_gap_with_spin_orbit_eV": 3.06, "magnetic_order": "antiferromagnetic"}, "notes_on_the_results": {"notes": ["Spin–orbit coupling doesn't change the gap in r²SCAN+U+rVV10 on this structure, and so is taken not to change HSE06's."]}, "run_times": {"this_property": ["HSE06 single point with band energies (20 atoms, 12 k-points, bands at 4 k-points, spin-polarised): 41 s on 16 vCPUs (Intel Xeon)."]}}